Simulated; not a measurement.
{"title": "W dissolved in V₂N", "series": ["Guests in V₂N, between the sites", "Guests in V₂N, on the V site", "W in conducting nitrides, between the sites", "W in conducting nitrides, on a metal's site"], "method": "Plane-wave PAW DFT in our DFT code, in a neutral periodic cell of the ideal crystal, of fixed size, at 0 K, with no zero-point energy or spin–orbit coupling. The learned potential PET-MAD-S 1.6 proposed starting structures, and gives none of the values. r²SCAN relaxed them with quicker settings: a 2×2×2 k-mesh, a smearing of 0.2 eV, coarser grids, larger cores for a host's late metals, and plane waves that fade out around 390 eV. r²SCAN's energies are single points at those structures, on a 6×6×6 mesh (interpolated from a coarser one) with that cutoff at 510 eV and a search for lower electronic and magnetic states, and are extrapolated from a smearing of 0.1 eV to none. PBEsol, RPBE and optB86b-vdW gave single points on the coarse mesh, with spin only where r²SCAN has moments and with those structures stretched to each one's own lattice, and take r²SCAN's correction for the mesh.", "definitions": "A solution energy is that of putting one guest atom in the crystal, and is positive where that costs energy. The guest comes from body-centred cubic W. A removed host atom goes to a reservoir at either of two limits. Each is where the host meets that pure element (body-centred cubic V; N₂ gas) or, if that comes first, where the other element's vacancies cost nothing. Each method has its own limits, which are named as in r²SCAN. These are outer bounds, which ignore antisites, the host's other compounds and any that the guest would form. A relaxation volume is by how much the defect would swell the crystal at a fixed shape (which the bulk modulus also assumes), from the cell's pressure. The strain energy is roughly what that swelling would take off the solution energy, and hasn't been taken off. A route's highest saddle includes the making of any vacancy, and so is its activation energy in equilibrium, along its easiest direction. Routes and sites that aren't listed aren't compared, and may be lower.", "known_errors": "These solution energies haven't been checked against measurements. Interstitials' barriers in compounds haven't been checked against measurements. In compounds, activation energies were on average 51% off the measured ones, and 9 of 10 were too high. That misses our mark for the values. In tests, a final mesh 1.6 times as dense moved 9 solution energies by 0.03 eV on average (0.9% of their size, and 0.06 eV at most). Cells of twice the size moved 15 solution energies by 0.05 eV on average (1.4% of their size, and 0.19 eV at most). VASP in our DFT code's place moved 9 solution energies by 0.01 eV on average (0.3% of their size, and 0.03 eV at most).", "doubts": ["Some of these results are doubtful; see the notes after them."], "host": {"name": "V₂N", "structure": "ε-Fe₂N type, a hexagonal metal with half its octahedral holes filled", "space_group": "P-31m (162)", "r²SCAN lattice constants, Å": [4.876, 4.876, 4.515], "r²SCAN bulk modulus, GPa": 287, "supercell": "108 sites, at least 10.75 Å from their images", "formation energy, eV per atom": {"r²SCAN": -1.1, "PBEsol": -1.12, "RPBE": -0.85, "optB86b-vdW": -1.1}, "r²SCAN mean Bader charges, e": {"V": 0.89, "N": -1.79}, "r²SCAN chemical potentials, in eV from the pure elements'": {"V-rich": {"V": 0.0, "N": -3.29}, "N-rich": {"V": -1.64, "N": 0.0}}}, "sites": {"on the V site": {"solution energy, eV": {"against pure V": {"r²SCAN": 1.43, "PBEsol": 1.28, "RPBE": 1.26, "optB86b-vdW": 1.27}, "V-rich": {"r²SCAN": 1.43, "PBEsol": 1.28, "RPBE": 1.26, "optB86b-vdW": 1.27}, "N-rich": {"r²SCAN": -0.21, "PBEsol": -0.41, "RPBE": -0.01, "optB86b-vdW": -0.37}}, "agreement": "r²SCAN, PBEsol, RPBE and optB86b-vdW put its value against pure V from 1.26 to 1.43 eV, a spread of 12% of r²SCAN's value.", "in r²SCAN": {"guest's nearest atoms' distances, Å": {"N": [2.02, 2.05, 2.05]}, "guest's Bader charge, e": 0.34, "guest's Bader volume, Å³": 16.2, "guest's moment, μB": 0.0, "relaxation volume, Å³": 3.2, "those distances in the perfect crystal, Å": {"N": [1.98, 1.98, 1.98]}, "guest's distance from the site, Å": 0.02, "largest move of a host atom, Å": 0.07, "strain energy of the fixed cell, eV": 0.01, "atoms around the guest (x y z from it, Å)": "N -0.84 1.45 1.14; N -0.82 -1.44 -1.20; N 1.66 -0.01 -1.20; V 0.80 -1.39 2.20; V 0.83 1.42 2.23; V -1.64 -0.01 2.23; V 2.43 1.41 -0.02; V -2.44 -1.40 -0.02; V 2.46 -1.40 -0.02; V -0.01 -2.83 -0.02; V 0.02 2.84 -0.01; V -2.47 1.40 -0.01; V 0.83 1.41 -2.32; V -1.64 -0.02 -2.32; V 0.81 -1.40 -2.34; N 1.63 -2.82 1.10; N 1.63 2.82 -1.17; N -3.26 0.00 -1.17"}}, "added, as an interstitial": {"solution energy, eV": {"r²SCAN": 6.47, "PBEsol": 6.38, "RPBE": 6.27, "optB86b-vdW": 6.12}, "agreement": "r²SCAN, PBEsol, RPBE and optB86b-vdW put it from 6.12 to 6.47 eV, a spread of 5% of r²SCAN's value.", "in r²SCAN": {"form": "The guest is on a site of V, 0.02 Å from its centre. Empty or shared sites: N (2.0 Å from the guest), V (2.8 Å from the guest), V (2.8 Å from the guest). An atom of V (2.6 Å from the guest) lies off the sites, 2.07 Å from an atom of V. An atom of V (3.0 Å from the guest) lies off the sites, 1.9 Å from an atom of N. An atom of V (3.0 Å from the guest) lies off the sites, 1.9 Å from an atom of N. An atom of N (3.6 Å from the guest) lies off the sites, 1.94 Å from an atom of V.", "guest's nearest atoms' distances, Å": {"N": [2.04, 2.04], "V": [2.6]}, "guest's Bader charge, e": -0.1, "guest's Bader volume, Å³": 17.8, "guest's moment, μB": 0.0, "relaxation volume, Å³": 17.3, "atoms around the guest (x y z from it, Å)": "N 0.83 -1.46 -1.16; N -1.69 -0.01 1.15; V 1.27 2.27 -0.07; V 1.61 0.01 2.14; V -0.79 1.42 -2.19; V -0.84 -1.43 -2.24; V -0.86 1.41 2.25; V 1.62 -0.01 -2.28; V -0.86 -1.44 2.29; V -2.46 -1.44 0.00; V -0.03 -2.86 -0.02; V -2.56 1.34 -0.07; V 2.47 -1.55 -0.03; V 2.89 0.92 -0.29; V -0.64 2.96 0.30; N -1.63 -2.83 1.14", "strain energy of the fixed cell, eV": 0.24}}}, "compared": {"V-rich": {"lowest of these sites": {"r²SCAN": "V site", "PBEsol": "V site", "RPBE": "V site", "optB86b-vdW": "V site"}, "each route's highest saddle over the guest on its lowest site, eV": {"as an interstitial": {"r²SCAN": 7.03, "PBEsol": 7.06, "RPBE": 6.82, "optB86b-vdW": 6.73}, "by V vacancies": {"r²SCAN": 5.92, "PBEsol": 6.16, "RPBE": 5.55, "optB86b-vdW": 5.89}}, "lowest of these routes": {"r²SCAN": "by V vacancies", "PBEsol": "by V vacancies", "RPBE": "by V vacancies", "optB86b-vdW": "by V vacancies"}}, "N-rich": {"lowest of these sites": {"r²SCAN": "V site", "PBEsol": "V site", "RPBE": "V site", "optB86b-vdW": "V site"}, "each route's highest saddle over the guest on its lowest site, eV": {"as an interstitial": {"r²SCAN": 8.67, "PBEsol": 8.74, "RPBE": 8.1, "optB86b-vdW": 8.37}, "by V vacancies": {"r²SCAN": 4.28, "PBEsol": 4.47, "RPBE": 4.28, "optB86b-vdW": 4.25}}, "lowest of these routes": {"r²SCAN": "by V vacancies", "PBEsol": "by V vacancies", "RPBE": "by V vacancies", "optB86b-vdW": "by V vacancies"}}}, "notes_on_the_results": {"doubts": ["The route as an interstitial has doubts, which its own record lists.", "The route by V vacancies has doubts, which its own record lists."]}, "run_times": ["r²SCAN relaxation of the perfect supercell, in our DFT code (108 atoms): 55 s on 16 vCPUs (AMD EPYC).", "r²SCAN single points at the full cutoff, on the fine mesh with a search for lower electronic states, and on the coarse mesh, in our DFT code, 8 runs (108 to 109 atoms): 657 to 2,519 s each on 16 vCPUs (AMD EPYC, Intel Xeon).", "single points in PBEsol, RPBE, optB86b-vdW, in our DFT code, 3 runs (108 to 109 atoms): 103 to 896 s each on 8 vCPUs (AMD EPYC).", "relaxations of a reference crystal or molecule in each functional, in our DFT code, 8 runs (1 to 9 atoms): 8 to 49 s each on 8 vCPUs (AMD EPYC).", "a search for single sites' forms with the learned potential PET-MAD-S 1.6, which only proposes structures (108 atoms): 157 s on 4 vCPUs (AMD EPYC).", "r²SCAN relaxations of one site, in our DFT code (108 atoms): 123 s on 8 vCPUs (AMD EPYC).", "a search for forms and paths with the learned potential PET-MAD-S 1.6, which only proposes structures (109 atoms): 2,441 s on 8 vCPUs (Intel Xeon).", "a stretch of the search for the lowest path, which is many r²SCAN relaxations and elastic bands, in our DFT code, 8 runs (109 atoms): 2,596 to 3,427 s each on 16 vCPUs (AMD EPYC, AMD EPYC 9755, Intel Xeon).", "single points in HSE06, in our DFT code (109 atoms): 54 s on one H100."]}